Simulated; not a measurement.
{"formula": "Sm2OS2", "space_group": "P2_1/c", "property": "elastic stiffness", "method": {"name": "r²SCAN, from the stresses under strains of about 1% with the atoms relaxed, at 0 K", "program": "our DFT code", "known_error": "In our tests of r²SCAN on semiconductors and insulators without moments, the bulk modulus was typically 6% from the measured one (167 crystals), and the shear modulus 4%, mostly too high (57)."}, "notes": ["The constants are the independent ones, in Voigt's notation, with x along a and y in the plane of a and b.", "The first three moduli are a polycrystal's, as Hill's means of Reuss's and Voigt's bounds, and they give the sound speeds and the Debye temperature. The hydrostatic bulk modulus is a single crystal's, in the limit of zero pressure. The minimum conductivity is Cahill's estimate of what vibrations alone would carry in the same solid fully disordered, at high temperature, and isn't the crystal's.", "An elastically stable crystal can still have unstable vibrations.", "With 4f held in the core, any softening from those electrons' order or their response to a strain is left out. In our tests on 19 such crystals of trivalent lanthanides, eight of them elements, the bulk modulus was typically 4% from the measured one.", "The remaining notes are on the crystal's structure and ground state.", "Sm is calculated as trivalent, with its 4f electrons held in the core, so their moment and levels are left out. Its PAW file is pslibrary's, regenerated with an added f projector that was set by agreement with VASP.", "Sm's empty 4f level may really lie below the conduction band, and narrow the gap.", "The gap in r²SCAN is usually too narrow, unless a real 4f level lies inside it."], "caution": "The crystal's structure or ground state is in some doubt; see the notes after the results.", "structure": {"cell": {"a": 8.442, "b": 7.071, "c": 6.998, "beta": 99.01}, "sites": [["Sm", "4e", 0.079, 0.1389, 0.3173], ["Sm", "4e", 0.362, 0.5549, 0.249], ["O", "4e", 0.117, 0.0875, 0.6493], ["S", "4e", 0.1777, 0.6401, 0.5681], ["S", "4e", 0.4224, 0.2237, 0.4706]], "relaxed_in": "r²SCAN", "starting_structure": "a calculated one from the Materials Project"}, "values": {"bulk_modulus_GPa": 93.1, "shear_modulus_GPa": 43.2, "young_modulus_GPa": 112, "poisson_ratio": 0.3, "elastically_stable": true, "elastic_constants_GPa": {"C11": 144, "C12": 69.7, "C13": 52.7, "C22": 151, "C23": 76.1, "C33": 154, "C44": 46.9, "C55": 36.1, "C66": 53.9, "C15": -10.4, "C25": -1.8, "C35": -4.5, "C46": -1.1}, "density_g_per_cm3": 6.13, "hydrostatic_bulk_modulus_GPa": 92.2, "bulk_modulus_bounds_GPa": [92.2, 93.9], "shear_modulus_bounds_GPa": [42.3, 44.0], "universal_anisotropy_index": 0.22, "bulk_over_shear_modulus": 2.16, "young_moduli_along_x_y_z_GPa": [107, 97.7, 113], "linear_compressibilities_along_x_y_z_per_TPa": [4.4, 2.76, 3.68], "longitudinal_sound_speed_km_per_s": 4.96, "transverse_sound_speed_km_per_s": 2.65, "mean_sound_speed_km_per_s": 2.96, "debye_temperature_K": 322, "minimum_lattice_thermal_conductivity_W_per_m_K": 0.76}, "ground_state": {"method": "r²SCAN", "program": "our DFT code", "energy_above_hull_meV_per_atom": 4, "magnetic_order_without_4f_moments": "none"}, "notes_on_the_results": {"notes": ["The remaining notes are on the crystal's structure and ground state.", "Learned potentials relaxed some other structures of this formula and put them higher, and DFT didn't calculate them, so one may still be lower."]}, "run_times": {"this_property": ["Our DFT code, r²SCAN relaxation in a fixed cell for the elastic constants, 9 runs (20 atoms, 48 k-points): from 18 s to 28 s (both of those: 4 steps) on 16 vCPUs (AMD EPYC), summing to 3.5 min."]}}